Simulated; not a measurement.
{"formula": "Y4Zn2In5", "space_group": "P2/m", "property": "plasma frequency and Fermi velocity", "method": {"name": "r²SCAN", "program": "The DFT code and BoltzTraP2 26.3.1", "known_error": "In our tests on 28 metals, its plasma frequencies missed the measured ones by 13% in the median and were mostly too high, most of all in the magnets Fe and FeSn, at 1.7 and 2.6 times the measured."}, "notes": ["BoltzTraP2 interpolated the bands from 4318 irreducible k-points. The sums over the Fermi surface are at 300 K, without spin–orbit coupling. The plasma frequency is Drude's, unscreened. All electrons are taken to have one mean free path λ, which isn't calculated. Correlations that make electrons heavier are left out."], "structure": {"cell": {"a": 7.645, "b": 3.697, "c": 9.573, "beta": 94.51}, "sites": [["Y", "2m", 0.2532, 0, 0.5668], ["Y", "2m", 0.3157, 0, 0.1319], ["Zn", "2n", 0.4338, 0.5, 0.3731], ["In", "1b", 0, 0.5, 0], ["In", "2n", 0.056, 0.5, 0.3183], ["In", "2n", 0.3336, 0.5, 0.8462]], "relaxed_in": "r²SCAN", "starting_structure": "a calculated one from the Alexandria database"}, "values": {"plasma_frequency_eV": 3.74, "rms_fermi_velocity_1e5_m_per_s": 4.6, "resistivity_times_mean_free_path_1e-16_ohm_m2": 17.2, "lowest_plasma_frequency_eV": 2.72, "highest_plasma_frequency_eV": 4.81, "resistivity_times_mean_free_path_along_best_axis_1e-16_ohm_m2": 10.8, "resistivity_times_mean_free_path_along_worst_axis_1e-16_ohm_m2": 31.9}, "ground_state": {"method": "r²SCAN", "program": "dft", "energy_above_hull_meV_per_atom": 89, "magnetic_order": "none"}, "notes_on_the_results": {"notes": ["The plasma frequency is 4.81 eV along b, 3.39 at 8° from the normal to the bc plane and 2.72 at 8° from c, with a root mean square of 3.74. On their own k-mesh, these sums have 0.62 states per eV and atom at the Fermi level.", "The resistivity times λ is 10.8 × 10⁻¹⁶ Ω m² along b, 20.0 at 11° from the normal to the bc plane and 31.9 at 11° from c, with a harmonic mean of 17.2."]}, "run_times": {"this_property": ["r²SCAN single point with band energies, 10 runs (11 atoms, 160 k-points): from 9 s (bands at 80 k-points) to 62 s (bands at 2,159 k-points) on 16 vCPUs (AMD EPYC), summing to 4.6 min.", "BoltzTraP2, band interpolation and Boltzmann transport, 4 runs (11 atoms, 8 bands): from 3 s (80 irreducible k-points) to 11 s (1,550 irreducible k-points) on 4 vCPUs (Intel Xeon), summing to 23 s.", "BoltzTraP2, band interpolation and Boltzmann transport (11 atoms, 8 bands, 4,318 irreducible k-points): 45 s on 32 vCPUs (Intel Xeon).", "Together these used 99 vCPU-minutes."]}}